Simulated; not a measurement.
{"formula": "Ru2VGe", "space_group": "Fm-3m", "property": "relaxed structure and ground state", "method": {"name": "optB86b-vdW", "program": "VASP 6.6.1", "in_general": "The crystal is relaxed with density functional theory in VASP, a plane-wave PAW code, using optB86b-vdW, a nonlocal van der Waals functional, with spin. DFT starts from a learned potential's guess (PET-MAD or PET-OMat) where that lies near the starting structure, and from the starting structure too where the guess goes far. A few collinear magnetic orders are tried wherever a moment survives, and the relaxation keeps the starting symmetry unless such an order lowers it. All this is at 0 K, for perfectly ordered crystals, without zero-point energy, spin–orbit coupling or a Hubbard U. VASP gives the energies, forces and stresses, and our own optimiser moves the atoms and the cell, with the stress corrected for the finite cutoff.", "caveats": ["This functional's exchange is a GGA's, which makes a magnetic insulator's gap far too narrow, or closes it. In our test rev-vdW-DF2 gave NiCl₂ 1.0 eV, where HSE06 gave 4.2."]}, "notes": ["This functional's exchange is a GGA's, which makes a magnetic insulator's gap far too narrow, or closes it. In our test rev-vdW-DF2 gave NiCl₂ 1.0 eV, where HSE06 gave 4.2."], "caution": "Some of these results are doubtful; see the notes after them.", "structure": {"cell": {"a": 5.989}, "sites": [["Ru", "8c", 0.25, 0.25, 0.25], ["V", "4a", 0, 0, 0], ["Ge", "4b", 0.5, 0.5, 0.5]], "relaxed_in": "optB86b-vdW", "starting_structure": "a calculated one from the Materials Project", "before_relaxation": {"space_group": "Fm-3m", "cell": {"a": 5.99}, "sites": [["Ru", "8c", 0.25, 0.25, 0.25], ["V", "4a", 0, 0, 0], ["Ge", "4b", 0.5, 0.5, 0.5]]}}, "values": {"volume_Å3_per_atom": 13.43, "density_g_per_cm3": 10.07, "formation_energy_eV_per_atom": -0.345, "band_gap_eV": 0.0, "magnetic_order": "ferromagnetic", "net_spin_moment_μB_per_formula_unit": 0.99, "largest_atomic_spin_moment_μB": 0.96}, "notes_on_the_results": {"notes": ["Relaxed Ru₂VGe: space group Fm-3m, 4 atoms in the primitive cell, 13.43 Å³ per atom, 10.07 g/cm³", "Neighbours: Ru has 4 V at 2.59 Å, 4 Ge at 2.59 Å and 6 Ru at 2.99 Å. V has 8 Ru at 2.59 Å and 6 Ge at 2.99 Å. Ge has 8 Ru at 2.59 Å and 6 V at 2.99 Å.", "Formation energy: −0.345 eV per atom, from hcp Ru (space group P6_3/mmc), bcc V (space group Im-3m) and Ge (space group Fd-3m).", "Magnetism: undecided, since the lowest states are too close to rank with confidence. One has opposed spins and no net moment, and the results here are for another, which is ferromagnetic, with a net moment of 0.99 μB per formula unit (μ₀M = 0.216 T). The moments within atomic spheres, whose radii are about 0.4 of each atom's shortest bond and so grow with it, are Ru −0.05, V 0.96 μB.", "No state is clearly lower than this one, of those found from six collinear starts. On the structure relaxed from parallel spins, rougher runs with fewer k-points give the states these energies in meV per V, by the share of V–V pairs that are opposed: 2/3 at 4.24 Å and none at 5.99 Å, −3.1; parallel, 0; 1/4 at 4.24 Å and half at 5.99 Å, +9.0; 2/3 at 4.24 Å and 1/3 at 5.99 Å, +15.1. With each relaxed and with the full k-points, the best other state lies 1.7 meV per V lower. That is within these runs' error, and here parallel spins are shown. The list leaves out further states, from +21 up.", "Band gap (optB86b-vdW): none, so it is a metal. The density of states at the Fermi level, averaged over about 0.1 eV, is 0.72 per eV per atom. Its spin polarisation is 96%, in favour of the majority spin."]}, "run_times": {"this_calculation": ["The learned potential PET-OMat, first guess at the structure, which DFT may not use (4 atoms): 8 s on 4 vCPUs (Intel Xeon).", "VASP, optB86b-vdW single point, 7 runs: from 18 s (4 atoms, 432 k-points, light settings) to 5.1 min (8 atoms, 1,000 k-points, spin-polarised) on 16 vCPUs, summing to 9.7 min.", "VASP, optB86b-vdW single point, 2 runs (16 atoms, 128 k-points, spin-polarised, light settings): 2.1 to 3.5 min each on 32 vCPUs (Intel Xeon).", "The learned potential PET-OMat, finite-difference Hessian to precondition DFT's relaxation, 3 runs: from 9 s (4 atoms) to 10 s (8 atoms) on 4 vCPUs (AMD EPYC), summing to 28 s.", "VASP, optB86b-vdW relaxation, 3 runs (spin-polarised): from 82 s (4 atoms, 7×7×7 k-mesh, 3 steps) to 15 min (8 atoms, 1,000 k-points, 4 steps) on 16 vCPUs, summing to 19 min.", "VASP, optB86b-vdW single point with band energies (4 atoms, 2,000 k-points, bands at 83 k-points, spin-polarised): 2.0 min on 16 vCPUs (AMD EPYC).", "Together these used 11 vCPU-hours."]}}